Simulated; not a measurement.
{"series": "On α-AlF₃(01-12) with one added AlF₃ unit, AlL₃ hands one L to one Al atom, and leaves with one of the surface's halogen atoms", "what_changes": "the ligand L", "about": "These values are gathered from the members' own records, and the series may have further members that aren't given here. A pair of members is compared in the methods that have both. The methods disagree on it if two put it in opposite orders, each by more than any stated margin, and it's otherwise too close to tell if one is within that margin. Signs are counted likewise. A percentage is null where the mean size is within the margin. Agreement between methods doesn't show that they're right.", "quantities": [{"quantity": "the barrier from the lowest earlier minimum on the surface to the saddle, in eV", "methods_and_checks": ["A model of a step in thermal atomic layer etching. Materials and reagents are varied systematically, so this pair needn't be a known or workable etch. A star marks what is bound to the surface. Each gas is the one written molecule, though some would condense or form dimers, as those of Al and Ga do strongly. Plane-wave PAW DFT on slabs in the DFT code, with no zero-point terms. A learned potential proposed the structures, r²SCAN+rVV10 converged them, and any other method is a single point on those. This sort missed our check against the temperatures at which chlorosilanes begin to exchange Cl for F on fluoride powders, which tests only an order. Over 14 cases, the path's highest point over the free reagent in r²SCAN+rVV10 put 16 of 22 like pairs (73%) in the measured order, where the mark was 75% and chance gives 50%. No other reagent or sort of surface was tested. Si(CH₃)₄, which doesn't react, lay above SiCl₄ on 5 of the 5 fluorides that have both values, where the mark was 5 of 6. No single step's measured barrier was found. RPBE has no dispersion term, so can put a state that dispersion binds, as it does a large adsorbed molecule, far too high. The methods' agreement is therefore also counted without it. A search with twice the effort and another seed led DFT to a highest saddle or a product over 0.1 eV lower in 8 of 28 repeated cases (by up to 1.19 eV), and to another sort of outcome in 3. On bare oxides alone, it found a lower one in 4 of 7. "], "members": [{"member": "CH₃", "note": "F* + Al(CH₃)₃ → CH₃* + AlF(CH₃)₂. Al goes to a terminal F of the same Al atom. The Al–F bond is already made at the path's start, and its forming may have a barrier. The barrier counts from a state in which one of the gas's ligands is also bonded to another metal atom than the reacting one, and so includes its release from there. In r²SCAN+rVV10 this path's own products lie 0.1 eV above the saddle. No path was converged up to one of its minima, so a higher saddle may lie there. Its own record lists a doubt. It counts from the gas bound at another site.", "r²SCAN+rVV10": 1.54, "HSE06-D3(BJ)": 1.49, "rev-vdW-DF2": 1.38, "RPBE": 0.86, "ωB97M-V": 1.52}, {"member": "Cl", "note": "No reliable value was found."}, {"member": "C₂H₅", "note": "F* + Al(C₂H₅)₃ → C₂H₅* + AlF(C₂H₅)₂. Al goes to a terminal F of the same Al atom. The Al–F bond is already made at the path's start, and its forming may have a barrier. The barrier counts from a state in which one of the gas's ligands is also bonded to another metal atom than the reacting one, and so includes its release from there. In r²SCAN+rVV10 this path's own products lie 0.2 eV above the saddle. No path was converged up to one of its minima, so a higher saddle may lie there. Its own record lists a doubt. It counts from the gas bound at another site.", "r²SCAN+rVV10": 1.77, "HSE06-D3(BJ)": 1.66, "rev-vdW-DF2": 1.55, "RPBE": 0.71, "ωB97M-V": 1.72}, {"member": "NMe₂", "note": "F* + Al(NMe₂)₃ → NMe₂* + AlF(NMe₂)₂. NMe₂ is dimethylamide. Al goes to a terminal F of the same Al atom. DFT also followed a path whose top lies 0.76 eV lower. The path rises with no saddle."}], "agreement": {"margin": 0.03, "all methods but RPBE": {"on_each_member's_sign": {"agree": 2, "disagree": 0}, "on_each_pair's_order": {"agree": 1, "disagree": 0}}, "all methods": {"on_each_member's_sign": {"agree": 2, "disagree": 0}, "on_each_pair's_order": {"agree": 0, "disagree": 1}}, "HSE06-D3(BJ) against r²SCAN+rVV10": {"on_each_member's_sign": {"agree": 2, "disagree": 0}, "on_each_pair's_order": {"agree": 1, "disagree": 0}, "mean_difference": -0.08, "mean_absolute_difference_as_percent_of_the_mean_size": 4.8, "mean_absolute_difference_in_changes_between_members_as_percent_of_their_mean_size": 26.1}, "rev-vdW-DF2 against r²SCAN+rVV10": {"on_each_member's_sign": {"agree": 2, "disagree": 0}, "on_each_pair's_order": {"agree": 1, "disagree": 0}, "mean_difference": -0.19, "mean_absolute_difference_as_percent_of_the_mean_size": 11.5, "mean_absolute_difference_in_changes_between_members_as_percent_of_their_mean_size": 26.1}, "ωB97M-V against r²SCAN+rVV10": {"on_each_member's_sign": {"agree": 2, "disagree": 0}, "on_each_pair's_order": {"agree": 1, "disagree": 0}, "mean_difference": -0.035, "mean_absolute_difference_as_percent_of_the_mean_size": 2.1, "mean_absolute_difference_in_changes_between_members_as_percent_of_their_mean_size": 13.0}, "RPBE against r²SCAN+rVV10": {"on_each_member's_sign": {"agree": 2, "disagree": 0}, "on_each_pair's_order": {"agree": 0, "disagree": 1}, "mean_difference": -0.87, "mean_absolute_difference_as_percent_of_the_mean_size": 52.6, "mean_absolute_difference_in_changes_between_members_as_percent_of_their_mean_size": 165.2}}}, {"quantity": "the largest rise on the whole way from the reactants to the products, any desorption included, in eV", "methods_and_checks": ["A model of a step in thermal atomic layer etching. Materials and reagents are varied systematically, so this pair needn't be a known or workable etch. A star marks what is bound to the surface. Each gas is the one written molecule, though some would condense or form dimers, as those of Al and Ga do strongly. Plane-wave PAW DFT on slabs in the DFT code, with no zero-point terms. A learned potential proposed the structures, r²SCAN+rVV10 converged them, and any other method is a single point on those. This sort missed our check against the temperatures at which chlorosilanes begin to exchange Cl for F on fluoride powders, which tests only an order. Over 14 cases, the path's highest point over the free reagent in r²SCAN+rVV10 put 16 of 22 like pairs (73%) in the measured order, where the mark was 75% and chance gives 50%. No other reagent or sort of surface was tested. Si(CH₃)₄, which doesn't react, lay above SiCl₄ on 5 of the 5 fluorides that have both values, where the mark was 5 of 6. No single step's measured barrier was found. RPBE has no dispersion term, so can put a state that dispersion binds, as it does a large adsorbed molecule, far too high. The methods' agreement is therefore also counted without it. A search with twice the effort and another seed led DFT to a highest saddle or a product over 0.1 eV lower in 8 of 28 repeated cases (by up to 1.19 eV), and to another sort of outcome in 3. On bare oxides alone, it found a lower one in 4 of 7. "], "members": [{"member": "CH₃", "note": "F* + Al(CH₃)₃ → CH₃* + AlF(CH₃)₂. Al goes to a terminal F of the same Al atom. The Al–F bond is already made at the path's start, and its forming may have a barrier. The barrier counts from a state in which one of the gas's ligands is also bonded to another metal atom than the reacting one, and so includes its release from there. In r²SCAN+rVV10 this path's own products lie 0.1 eV above the saddle. No path was converged up to one of its minima, so a higher saddle may lie there. In r²SCAN+rVV10 it is the leaving molecule's desorption (with any later settling of the surface), after the exchange, from the most strongly bound state that a separate search found, into which no path was calculated. Along the path alone it's 2.17 eV. Its own record lists a doubt.", "r²SCAN+rVV10": 2.9, "HSE06-D3(BJ)": 2.74, "rev-vdW-DF2": 2.51, "RPBE": 1.61, "ωB97M-V": 2.81}, {"member": "Cl", "note": "F* + AlCl₃ → Cl* + AlFCl₂. Al goes to a terminal F of the same Al atom. The Al–F bond is already made at the path's start, and its forming may have a barrier. In r²SCAN+rVV10 this path's own products lie 0.6 eV above the saddle. No path was converged up to one of its minima, so a higher saddle may lie there. In r²SCAN+rVV10 another proposed path, which wasn't followed, has a saddle 0.5 eV lower. Its own record lists a doubt. It counts from the gas bound at another site.", "r²SCAN+rVV10": 2.88, "HSE06-D3(BJ)": 2.73, "rev-vdW-DF2": 2.36, "RPBE": 1.22, "ωB97M-V": 2.77}, {"member": "C₂H₅", "note": "F* + Al(C₂H₅)₃ → C₂H₅* + AlF(C₂H₅)₂. Al goes to a terminal F of the same Al atom. The Al–F bond is already made at the path's start, and its forming may have a barrier. The barrier counts from a state in which one of the gas's ligands is also bonded to another metal atom than the reacting one, and so includes its release from there. In r²SCAN+rVV10 this path's own products lie 0.2 eV above the saddle. No path was converged up to one of its minima, so a higher saddle may lie there. Its own record lists a doubt.", "r²SCAN+rVV10": 2.92, "HSE06-D3(BJ)": 2.78, "rev-vdW-DF2": 2.51, "RPBE": 1.38, "ωB97M-V": 2.85}, {"member": "NMe₂", "note": "F* + Al(NMe₂)₃ → NMe₂* + AlF(NMe₂)₂. NMe₂ is dimethylamide. Al goes to a terminal F of the same Al atom. DFT also followed a path whose top lies 0.76 eV lower. Its path ends far above the lowest product."}], "agreement": {"margin": 0.03, "all methods but RPBE": {"on_each_member's_sign": {"agree": 3, "disagree": 0}, "on_each_pair's_order": {"agree": 1, "disagree": 0, "too_close_to_tell": 2}}, "all methods": {"on_each_member's_sign": {"agree": 3, "disagree": 0}, "on_each_pair's_order": {"agree": 1, "disagree": 1, "too_close_to_tell": 1}}, "HSE06-D3(BJ) against r²SCAN+rVV10": {"on_each_member's_sign": {"agree": 3, "disagree": 0}, "on_each_pair's_order": {"agree": 1, "disagree": 0, "too_close_to_tell": 2}, "mean_difference": -0.15, "mean_absolute_difference_as_percent_of_the_mean_size": 5.2, "mean_absolute_difference_in_changes_between_members_as_percent_of_their_mean_size": null}, "rev-vdW-DF2 against r²SCAN+rVV10": {"on_each_member's_sign": {"agree": 3, "disagree": 0}, "on_each_pair's_order": {"agree": 1, "disagree": 0, "too_close_to_tell": 2}, "mean_difference": -0.44, "mean_absolute_difference_as_percent_of_the_mean_size": 15.2, "mean_absolute_difference_in_changes_between_members_as_percent_of_their_mean_size": null}, "ωB97M-V against r²SCAN+rVV10": {"on_each_member's_sign": {"agree": 3, "disagree": 0}, "on_each_pair's_order": {"agree": 1, "disagree": 0, "too_close_to_tell": 2}, "mean_difference": -0.09, "mean_absolute_difference_as_percent_of_the_mean_size": 3.1, "mean_absolute_difference_in_changes_between_members_as_percent_of_their_mean_size": null}, "RPBE against r²SCAN+rVV10": {"on_each_member's_sign": {"agree": 3, "disagree": 0}, "on_each_pair's_order": {"agree": 1, "disagree": 0, "too_close_to_tell": 2}, "mean_difference": -1.5, "mean_absolute_difference_as_percent_of_the_mean_size": 51.6, "mean_absolute_difference_in_changes_between_members_as_percent_of_their_mean_size": null}}}, {"quantity": "the saddle's energy from the gas, in eV", "methods_and_checks": ["A model of a step in thermal atomic layer etching. Materials and reagents are varied systematically, so this pair needn't be a known or workable etch. A star marks what is bound to the surface. Each gas is the one written molecule, though some would condense or form dimers, as those of Al and Ga do strongly. Plane-wave PAW DFT on slabs in the DFT code, with no zero-point terms. A learned potential proposed the structures, r²SCAN+rVV10 converged them, and any other method is a single point on those. This sort missed our check against the temperatures at which chlorosilanes begin to exchange Cl for F on fluoride powders, which tests only an order. Over 14 cases, the path's highest point over the free reagent in r²SCAN+rVV10 put 16 of 22 like pairs (73%) in the measured order, where the mark was 75% and chance gives 50%. No other reagent or sort of surface was tested. Si(CH₃)₄, which doesn't react, lay above SiCl₄ on 5 of the 5 fluorides that have both values, where the mark was 5 of 6. No single step's measured barrier was found. RPBE has no dispersion term, so can put a state that dispersion binds, as it does a large adsorbed molecule, far too high. The methods' agreement is therefore also counted without it. A search with twice the effort and another seed led DFT to a highest saddle or a product over 0.1 eV lower in 8 of 28 repeated cases (by up to 1.19 eV), and to another sort of outcome in 3. On bare oxides alone, it found a lower one in 4 of 7. "], "members": [{"member": "CH₃", "note": "F* + Al(CH₃)₃ → CH₃* + AlF(CH₃)₂. Al goes to a terminal F of the same Al atom. The Al–F bond is already made at the path's start, and its forming may have a barrier. The barrier counts from a state in which one of the gas's ligands is also bonded to another metal atom than the reacting one, and so includes its release from there. In r²SCAN+rVV10 this path's own products lie 0.1 eV above the saddle. No path was converged up to one of its minima, so a higher saddle may lie there. Its own record lists a doubt.", "r²SCAN+rVV10": -0.42, "HSE06-D3(BJ)": -0.35, "rev-vdW-DF2": -0.24, "RPBE": 0.28, "ωB97M-V": -0.37}, {"member": "Cl", "note": "F* + AlCl₃ → Cl* + AlFCl₂. Al goes to a terminal F of the same Al atom. The Al–F bond is already made at the path's start, and its forming may have a barrier. In r²SCAN+rVV10 this path's own products lie 0.6 eV above the saddle. No path was converged up to one of its minima, so a higher saddle may lie there. In r²SCAN+rVV10 another proposed path, which wasn't followed, has a saddle 0.5 eV lower. Its own record lists a doubt.", "r²SCAN+rVV10": -0.56, "HSE06-D3(BJ)": -0.53, "rev-vdW-DF2": -0.4, "RPBE": 0.24, "ωB97M-V": -0.53}, {"member": "C₂H₅", "note": "F* + Al(C₂H₅)₃ → C₂H₅* + AlF(C₂H₅)₂. Al goes to a terminal F of the same Al atom. The Al–F bond is already made at the path's start, and its forming may have a barrier. The barrier counts from a state in which one of the gas's ligands is also bonded to another metal atom than the reacting one, and so includes its release from there. In r²SCAN+rVV10 this path's own products lie 0.2 eV above the saddle. No path was converged up to one of its minima, so a higher saddle may lie there. Its own record lists a doubt.", "r²SCAN+rVV10": -0.49, "HSE06-D3(BJ)": -0.43, "rev-vdW-DF2": -0.29, "RPBE": 0.47, "ωB97M-V": -0.45}, {"member": "NMe₂", "note": "F* + Al(NMe₂)₃ → NMe₂* + AlF(NMe₂)₂. NMe₂ is dimethylamide. Al goes to a terminal F of the same Al atom. DFT also followed a path whose top lies 0.76 eV lower. The path rises with no saddle."}], "agreement": {"margin": 0.03, "all methods but RPBE": {"on_each_member's_sign": {"agree": 3, "disagree": 0}, "on_each_pair's_order": {"agree": 3, "disagree": 0}}, "all methods": {"on_each_member's_sign": {"agree": 0, "disagree": 3}, "on_each_pair's_order": {"agree": 2, "disagree": 1}}, "HSE06-D3(BJ) against r²SCAN+rVV10": {"on_each_member's_sign": {"agree": 3, "disagree": 0}, "on_each_pair's_order": {"agree": 3, "disagree": 0}, "mean_difference": 0.0533, "mean_absolute_difference_as_percent_of_the_mean_size": 10.9, "mean_absolute_difference_in_changes_between_members_as_percent_of_their_mean_size": 28.6}, "rev-vdW-DF2 against r²SCAN+rVV10": {"on_each_member's_sign": {"agree": 3, "disagree": 0}, "on_each_pair's_order": {"agree": 3, "disagree": 0}, "mean_difference": 0.18, "mean_absolute_difference_as_percent_of_the_mean_size": 36.7, "mean_absolute_difference_in_changes_between_members_as_percent_of_their_mean_size": 28.6}, "ωB97M-V against r²SCAN+rVV10": {"on_each_member's_sign": {"agree": 3, "disagree": 0}, "on_each_pair's_order": {"agree": 3, "disagree": 0}, "mean_difference": 0.04, "mean_absolute_difference_as_percent_of_the_mean_size": 8.2, "mean_absolute_difference_in_changes_between_members_as_percent_of_their_mean_size": 14.3}, "RPBE against r²SCAN+rVV10": {"on_each_member's_sign": {"agree": 0, "disagree": 3}, "on_each_pair's_order": {"agree": 2, "disagree": 1}, "mean_difference": 0.82, "mean_absolute_difference_as_percent_of_the_mean_size": 167.3, "mean_absolute_difference_in_changes_between_members_as_percent_of_their_mean_size": 185.7}}}, {"quantity": "the adsorption energy, in eV", "methods_and_checks": ["A model of a step in thermal atomic layer etching. Materials and reagents are varied systematically, so this pair needn't be a known or workable etch. A star marks what is bound to the surface. Each gas is the one written molecule, though some would condense or form dimers, as those of Al and Ga do strongly. Plane-wave PAW DFT on slabs in the DFT code, with no zero-point terms. A learned potential proposed the structures, r²SCAN+rVV10 converged them, and any other method is a single point on those. This sort missed our check against the temperatures at which chlorosilanes begin to exchange Cl for F on fluoride powders, which tests only an order. Over 14 cases, the path's highest point over the free reagent in r²SCAN+rVV10 put 16 of 22 like pairs (73%) in the measured order, where the mark was 75% and chance gives 50%. No other reagent or sort of surface was tested. Si(CH₃)₄, which doesn't react, lay above SiCl₄ on 5 of the 5 fluorides that have both values, where the mark was 5 of 6. No single step's measured barrier was found. RPBE has no dispersion term, so can put a state that dispersion binds, as it does a large adsorbed molecule, far too high. The methods' agreement is therefore also counted without it. A search with twice the effort and another seed led DFT to a highest saddle or a product over 0.1 eV lower in 8 of 28 repeated cases (by up to 1.19 eV), and to another sort of outcome in 3. On bare oxides alone, it found a lower one in 4 of 7. "], "members": [{"member": "CH₃", "note": "F* + Al(CH₃)₃ → CH₃* + AlF(CH₃)₂. The gas is bound as an adduct, by its Al to the surface's F. Its own record lists a doubt.", "r²SCAN+rVV10": -1.96, "HSE06-D3(BJ)": -1.84, "rev-vdW-DF2": -1.62, "RPBE": -0.58, "ωB97M-V": -1.88}, {"member": "Cl", "note": "F* + AlCl₃ → Cl* + AlFCl₂. The gas is bound as an adduct, by its Al to the surface's F. Its own record lists a doubt.", "r²SCAN+rVV10": -2.79, "HSE06-D3(BJ)": -2.66, "rev-vdW-DF2": -2.29, "RPBE": -0.99, "ωB97M-V": -2.71}, {"member": "C₂H₅", "note": "F* + Al(C₂H₅)₃ → C₂H₅* + AlF(C₂H₅)₂. The gas is bound as an adduct, by its Al to the surface's F. Its own record lists a doubt.", "r²SCAN+rVV10": -2.26, "HSE06-D3(BJ)": -2.09, "rev-vdW-DF2": -1.84, "RPBE": -0.23, "ωB97M-V": -2.17}, {"member": "NMe₂", "note": "F* + Al(NMe₂)₃ → NMe₂* + AlF(NMe₂)₂. NMe₂ is dimethylamide. The gas is bound as an adduct, by its Al to the surface's F. Its own record lists a doubt.", "r²SCAN+rVV10": -3.02, "HSE06-D3(BJ)": -2.76, "rev-vdW-DF2": -2.47, "RPBE": -0.44, "ωB97M-V": -2.94}], "agreement": {"margin": 0.03, "all methods but RPBE": {"on_each_member's_sign": {"agree": 4, "disagree": 0}, "on_each_pair's_order": {"agree": 6, "disagree": 0}}, "all methods": {"on_each_member's_sign": {"agree": 4, "disagree": 0}, "on_each_pair's_order": {"agree": 3, "disagree": 3}}, "HSE06-D3(BJ) against r²SCAN+rVV10": {"on_each_member's_sign": {"agree": 4, "disagree": 0}, "on_each_pair's_order": {"agree": 6, "disagree": 0}, "mean_difference": 0.17, "mean_absolute_difference_as_percent_of_the_mean_size": 6.8, "mean_absolute_difference_in_changes_between_members_as_percent_of_their_mean_size": 12.4}, "rev-vdW-DF2 against r²SCAN+rVV10": {"on_each_member's_sign": {"agree": 4, "disagree": 0}, "on_each_pair's_order": {"agree": 6, "disagree": 0}, "mean_difference": 0.452, "mean_absolute_difference_as_percent_of_the_mean_size": 18.0, "mean_absolute_difference_in_changes_between_members_as_percent_of_their_mean_size": 19.1}, "ωB97M-V against r²SCAN+rVV10": {"on_each_member's_sign": {"agree": 4, "disagree": 0}, "on_each_pair's_order": {"agree": 6, "disagree": 0}, "mean_difference": 0.0825, "mean_absolute_difference_as_percent_of_the_mean_size": 3.3, "mean_absolute_difference_in_changes_between_members_as_percent_of_their_mean_size": 0.8}, "RPBE against r²SCAN+rVV10": {"on_each_member's_sign": {"agree": 4, "disagree": 0}, "on_each_pair's_order": {"agree": 3, "disagree": 3}, "mean_difference": 1.95, "mean_absolute_difference_as_percent_of_the_mean_size": 77.7, "mean_absolute_difference_in_changes_between_members_as_percent_of_their_mean_size": 103.2}}}, {"quantity": "the reaction energy, in eV", "methods_and_checks": ["A model of a step in thermal atomic layer etching. Materials and reagents are varied systematically, so this pair needn't be a known or workable etch. A star marks what is bound to the surface. Each gas is the one written molecule, though some would condense or form dimers, as those of Al and Ga do strongly. Plane-wave PAW DFT on slabs in the DFT code, with no zero-point terms. A learned potential proposed the structures, r²SCAN+rVV10 converged them, and any other method is a single point on those. This sort missed our check against the temperatures at which chlorosilanes begin to exchange Cl for F on fluoride powders, which tests only an order. Over 14 cases, the path's highest point over the free reagent in r²SCAN+rVV10 put 16 of 22 like pairs (73%) in the measured order, where the mark was 75% and chance gives 50%. No other reagent or sort of surface was tested. Si(CH₃)₄, which doesn't react, lay above SiCl₄ on 5 of the 5 fluorides that have both values, where the mark was 5 of 6. No single step's measured barrier was found. RPBE has no dispersion term, so can put a state that dispersion binds, as it does a large adsorbed molecule, far too high. The methods' agreement is therefore also counted without it. A search with twice the effort and another seed led DFT to a highest saddle or a product over 0.1 eV lower in 8 of 28 repeated cases (by up to 1.19 eV), and to another sort of outcome in 3. On bare oxides alone, it found a lower one in 4 of 7. "], "members": [{"member": "CH₃", "note": "F* + Al(CH₃)₃ → CH₃* + AlF(CH₃)₂. Its own record lists a doubt.", "r²SCAN+rVV10": -0.31, "HSE06-D3(BJ)": -0.33, "rev-vdW-DF2": -0.38, "RPBE": -0.36, "ωB97M-V": -0.35}, {"member": "Cl", "note": "F* + AlCl₃ → Cl* + AlFCl₂. Its own record lists a doubt.", "r²SCAN+rVV10": 0.08, "HSE06-D3(BJ)": 0.07, "rev-vdW-DF2": 0.07, "RPBE": 0.09, "ωB97M-V": 0.06}, {"member": "C₂H₅", "note": "F* + Al(C₂H₅)₃ → C₂H₅* + AlF(C₂H₅)₂. Its own record lists a doubt.", "r²SCAN+rVV10": -0.31, "HSE06-D3(BJ)": -0.34, "rev-vdW-DF2": -0.38, "RPBE": -0.36, "ωB97M-V": -0.35}, {"member": "NMe₂", "note": "F* + Al(NMe₂)₃ → NMe₂* + AlF(NMe₂)₂. NMe₂ is dimethylamide. The surface after is in the lowest form that was found with the ligand on that atom, and not the path's own. Its own record lists a doubt.", "r²SCAN+rVV10": -0.8, "rev-vdW-DF2": -0.79, "RPBE": -0.35, "HSE06-D3(BJ)": -0.78, "ωB97M-V": -0.85}], "agreement": {"margin": 0.03, "all methods but RPBE": {"on_each_member's_sign": {"agree": 4, "disagree": 0}, "on_each_pair's_order": {"agree": 5, "disagree": 0, "too_close_to_tell": 1}}, "all methods": {"on_each_member's_sign": {"agree": 4, "disagree": 0}, "on_each_pair's_order": {"agree": 3, "disagree": 0, "too_close_to_tell": 3}}, "HSE06-D3(BJ) against r²SCAN+rVV10": {"on_each_member's_sign": {"agree": 4, "disagree": 0}, "on_each_pair's_order": {"agree": 5, "disagree": 0, "too_close_to_tell": 1}, "mean_difference": -0.01, "mean_absolute_difference_as_percent_of_the_mean_size": 5.3, "mean_absolute_difference_in_changes_between_members_as_percent_of_their_mean_size": 6.1}, "rev-vdW-DF2 against r²SCAN+rVV10": {"on_each_member's_sign": {"agree": 4, "disagree": 0}, "on_each_pair's_order": {"agree": 5, "disagree": 0, "too_close_to_tell": 1}, "mean_difference": -0.035, "mean_absolute_difference_as_percent_of_the_mean_size": 10.7, "mean_absolute_difference_in_changes_between_members_as_percent_of_their_mean_size": 11.4}, "ωB97M-V against r²SCAN+rVV10": {"on_each_member's_sign": {"agree": 4, "disagree": 0}, "on_each_pair's_order": {"agree": 5, "disagree": 0, "too_close_to_tell": 1}, "mean_difference": -0.0375, "mean_absolute_difference_as_percent_of_the_mean_size": 10.0, "mean_absolute_difference_in_changes_between_members_as_percent_of_their_mean_size": 3.4}, "RPBE against r²SCAN+rVV10": {"on_each_member's_sign": {"agree": 4, "disagree": 0}, "on_each_pair's_order": {"agree": 3, "disagree": 0, "too_close_to_tell": 3}, "mean_difference": 0.09, "mean_absolute_difference_as_percent_of_the_mean_size": 37.3, "mean_absolute_difference_in_changes_between_members_as_percent_of_their_mean_size": 59.1}}}]}